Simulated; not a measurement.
{"formula": "CaCu4Al6", "space_group": "P-6m2", "property": "optical response and colour of a metal", "method": {"name": "r²SCAN", "program": "dft", "known_error": "In our tests on 21 metals, its reflectance near 633 nm missed the measured one by 4 percentage points in the median, but by 19 to 28 in copper, TiN and AuAl₂, and in an earlier test by 38 in VN."}, "notes": ["The spectrum is that of independent particles, without local fields or spin–orbit coupling. The free electrons' damping isn't calculated, but taken as 0.1 eV. The transitions between bands are smeared by 0.1 eV, and their lifetimes, which would smooth peaks and dips, are left out.", "A reflectance is a flat surface's at normal incidence, and the colour is that of its mirror reflection in daylight. They and ε are means over polarisations. The film is free-standing and has that mean ε, and the sunlight is AM1.5G. The sphere is far smaller than the wavelength, and a value for a range is a mean over photon energy. The dip is the lowest clear local minimum from 390 to 750 nm, and its place is only rough.", "r²SCAN puts the filled d bands of Cu too high, so any transitions from them begin too low, in a true metal by some tenths of an eV.", "The lowest plasmon is taken as the first energy at which ε₁ rises through zero with an ε₂ under 2, or under 5 if that zero is sharp. The strongest peak of energy loss can lie far higher. Over 8 eV ε₁ often grazes zero, so the plasmon can be many eV wide, and another zero could have counted. Its energy hasn't been tested against measurement."], "structure": {"cell": {"a": 7.019, "c": 4.003}, "sites": [["Ca", "1a", 0, 0, 0], ["Cu", "1c", "1/3", "2/3", 0], ["Cu", "3k", 0.7904, 0.2096, 0.5], ["Al", "3j", 0.534, 0.466, 0], ["Al", "3k", 0.2016, 0.7984, 0.5]], "relaxed_in": "r²SCAN", "starting_structure": "a calculated one from the Alexandria database"}, "values": {"unscreened_plasma_energy_of_free_electrons_eV": 4.78, "least_unscreened_plasma_energy_over_polarisations_eV": 4.14, "polarisation_of_plasmon_and_onset": "along c", "lowest_plasmon_eV": 15.45, "interband_onset_eV": null, "reflectance_percent": {"450 nm": 65, "550 nm": 65, "633 nm": 66, "650 nm": 66}, "permittivity_at_633_nm": {"ε1": -9.6, "ε2": 29}, "dip_in_reflectance": {"wavelength_nm": 500, "reflectance_percent": 62}, "interband_ε2": {"0.5 eV": 108, "0.75 eV": 75, "1 eV": 48, "1.25 eV": 34, "1.5 eV": 34, "2 eV": 28, "3 eV": 18, "5 eV": 4.8}, "plasmonic_quality_−ε1/ε2_at_633_nm": 0.33, "colour_CIELAB": {"L*": 84, "a*": 2, "b*": 0, "C*": 2}, "sunlight_absorbed_by_an_opaque_piece_percent": 32, "daylight_through_a_10_nm_film_percent": 17, "width_of_hyperbolic_range_eV": 0.0, "absorption_of_a_small_sphere_in_water_um2_per_um3": {"400 to 700 nm": 11, "700 to 1350 nm": 3.7}, "mean_interband_ε2_from_800_to_2500_nm": 55}, "ground_state": {"method": "r²SCAN", "program": "dft", "energy_above_hull_meV_per_atom": 21, "magnetic_order": "none"}, "notes_on_the_results": {"notes": ["The free electrons' plasma energy is 4.78 eV (4.1 across c and 5.9 along c). The plasmon is given for light polarised along c, where the crystal conducts best. That polarisation's ε₁ first rises through zero at 2.33 eV, but with an ε₂ of 19 that is too damped to count as a plasmon. The lowest zero that is sharp, or has little loss, is the plasmon at 15.45 eV.", "For light polarised along c, the ε₂ of the transitions between bands is already over 1 at 0.3 eV, the lowest energy that is looked at, so no onset is given. A clear window, in which it stays under 1 just above the plasmon, is looked for only where the plasmon lies under 5 eV.", "At 633 nm, depending on the polarisation, it reflects 67% across c and 64% along c, a contrast of 3 points.", "The absorption of a small sphere of it in water has no strong, clear peak between 0.5 and 5 eV, but rises to 103 μm² per μm³ by 5 eV. The sphere's plasmon needs ε₁ near −3.5 and a small ε₂.", "From 2.34 eV to 2.61 eV, ε₁ is negative for one polarisation and positive for another. But to count as hyperbolic it has to be larger in size than ε₂ in both, and no such range is 0.05 eV wide. Within that stretch it comes nearest at 2.48 eV, where ε is −11 + 20i across c and 2.9 + 22i along c."]}, "run_times": {"this_property": ["r²SCAN single point with independent-particle optics (11 atoms, 396 k-points, 57 empty bands): 44 min on 4 vCPUs (AMD EPYC)."]}}